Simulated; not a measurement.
{"formula": "Cs4Ge3Br10", "space_group": "I4/mmm", "property": "Bader charges", "method": {"name": "r²SCAN+rVV10, with Bader's analysis of the density", "program": "our DFT code", "known_error": "In our tests on over 100 crystals, our DFT code's and VASP's mean charges of an element differed by 0.01 e in the median, and by about 0.3 e at most, in perchlorates, where our DFT code's match a calculation with all the electrons."}, "notes": ["Sites are numbered by element in the order of the structure's list, and are given only where an element's atoms differ by 0.05 e or more.", "A Bader charge is not an oxidation state: in a salt it's usually smaller, and in an alloy it also counts how the atoms share the space.", "Our own script averages the atoms' charges, and gives any maximum of the density on a bond between two like atoms of a non-metal or metalloid to those atoms."], "caution": "The crystal's structure or ground state is in some doubt; see the notes after the results.", "values": {"mean_charges_e": {"Cs": 0.86, "Ge": 0.99, "Br": -0.64}, "charges_of_unlike_sites_e": {"Br1": -0.62, "Br2": -0.63, "Br3": -0.71, "Br4": -0.62}, "mean_basin_volumes_Å3": {"Cs": 39.2, "Ge": 16.8, "Br": 37.8}}, "structure": {"cell": {"a": 5.488, "c": 39.646}, "sites": [["Cs", "4e", 0, 0, 0.2999], ["Cs", "4e", 0, 0, 0.4322], ["Ge", "2a", 0, 0, 0], ["Ge", "4e", 0, 0, 0.1405], ["Br", "4c", 0, 0.5, 0], ["Br", "4e", 0, 0, 0.0694], ["Br", "4e", 0, 0, 0.2096], ["Br", "8g", 0, 0.5, 0.138]], "relaxed_in": "r²SCAN+rVV10", "starting_structure": "a calculated one from the Alexandria database"}, "ground_state": {"method": "r²SCAN+rVV10", "program": "our DFT code", "energy_above_hull_meV_per_atom": 8, "magnetic_order": "none"}, "notes_on_the_results": {"notes": ["The remaining notes are on the crystal's structure and ground state.", "At its size, the gap in r²SCAN+rVV10 is typically 20 to 40% too narrow, by our tests, and can be under half the real one."]}, "run_times": {"this_property": ["Our DFT code, r²SCAN+rVV10 single point with Bader charges (17 atoms, 81 k-points): 73 s on 4 vCPUs (Intel Xeon)."]}}